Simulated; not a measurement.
{"formula": "Sr4TiMo3O12", "space_group": "P2/m", "property": "magnetic ground state among collinear orders", "method": {"name": "r²SCAN+U (U = 1.4 eV on Ti and 2.7 eV on Mo)", "program": "dft", "known_error": "On oxides and halides with a U in our tests, it told rightly whether a magnet has a net moment or is an antiferromagnet in 158 of 184, missed measured ordered moments by 0.3 μB on average, and gave an order to 10 of 11 that really have none. Its competing phases and elements may have used any of our builds. Put on one zero, their energies agreed within 0.13 meV per atom in nine of ten, but about one magnetic run in fifty ended in another state."}, "notes": ["The moments are spins alone, and a site's is that within a sphere whose radius is about 0.4 of its atom's shortest bond. That holds only a third to three quarters of a 4d or 5d ion's spin.", "A label such as Mo3 counts that element's sites, in the structure's order.", "The gap in r²SCAN+U may be too narrow, but a U on Mo or W can also open a gap in a crystal that is really a metal.", "With a U, an order of the d orbitals can distort a crystal far more than it really does."], "caution": "Some of these results are doubtful; see the notes after them.", "values": {"magnetic_order": "antiferromagnetic", "kind_of_order_is_decided_in_this_method": true, "net_moment_μB_per_formula_unit": 0.0, "site_moments_μB": {"Mo3": [0.97, -0.97], "Mo1": [1.02, -1.02], "Mo2": [1.04, -1.04], "O4": [0.03, -0.03]}, "list_of_orders_from_another_structure_or_filling": [{"order": "the ground state's order (spins opposed in all of the Mo–Mo pairs at 3.98 Å, half at 4.00 Å, half at 5.64 Å and all at 5.66 Å)", "energy_meV_per_magnetic_atom": -106}, {"order": "spins opposed in half of the Mo–Mo pairs at 3.98 Å, half at 4.00 Å, half at 5.64 Å and all at 5.66 Å", "energy_meV_per_magnetic_atom": -100}, {"order": "spins opposed in none of the Mo–Mo pairs at 3.98 Å, half at 4.00 Å, half at 5.64 Å and all at 5.66 Å", "energy_meV_per_magnetic_atom": -94}, {"order": "spins opposed in none of the Mo–Mo pairs at 3.98 Å, all at 4.00 Å, all at 5.64 Å and none at 5.66 Å", "energy_meV_per_magnetic_atom": -72}, {"order": "parallel spins", "energy_meV_per_magnetic_atom": 0}, {"order": "spins opposed in all of the Mo–Mo pairs at 3.98 Å, all at 4.00 Å, none at 5.64 Å and none at 5.66 Å", "energy_meV_per_magnetic_atom": 2.0}]}, "structure": {"cell": {"a": 5.598, "b": 8.019, "c": 5.617, "beta": 90.25}, "sites": [["Sr", "2i", 0, 0.2422, 0], ["Sr", "2l", 0.5, 0.2427, 0.5], ["Ti", "1c", 0, 0, 0.5], ["Mo", "1d", 0.5, 0, 0], ["Mo", "1e", 0.5, 0.5, 0], ["Mo", "1f", 0, 0.5, 0.5], ["O", "2j", 0.5, 0.2492, 0], ["O", "2k", 0, 0.2423, 0.5], ["O", "2m", 0.2191, 0, 0.2196], ["O", "2m", 0.2738, 0, 0.7116], ["O", "2n", 0.2112, 0.5, 0.7894], ["O", "2n", 0.2857, 0.5, 0.2948]], "relaxed_in": "r²SCAN+U (U = 1.4 eV on Ti and 2.7 eV on Mo)", "starting_structure": "a guess, made by putting other elements into another crystal's structure, and relaxing or resizing it with learned potentials"}, "ground_state": {"method": "r²SCAN+U", "program": "dft", "energy_above_hull_meV_per_atom": 1}, "notes_on_the_results": {"notes": ["By their coarse meshes of k-points, the list's energies can be several meV off.", "The runs in the list of orders had another structure, spin state or filling of the orbitals than the ground state, so their energies don't measure the coupling of its spins.", "The crystal's structure is within 0.1 Å of space group P4/m.", "The crystal's relaxation began in space group P4/mmm with 20 atoms in the primitive cell, and didn't keep that symmetry.", "Spins are parallel out to 3.96 Å, and opposed in all of the Mo2–Mo3 pairs at 3.97 Å and in all of the Mo1–Mo2 pairs at 4.01 Å. The pairs that O bridges at over 140° are Mo–O–Mo at 3.96 Å (162°), all parallel; and Mo–O–Mo at 3.97 Å (162°) and 4.01 Å (180°), all opposed.", "This is the lowest state found from 13 collinear starts. The list's distances and energies, per Mo, are from rougher runs with fewer k-points, on the structure to which parallel spins first relaxed. With the two compared states relaxed and with the full k-points, this state lies 85 meV per Mo below parallel spins. The list leaves out further states, from −55 up. In the list, the states at 0 and +2.0 are metals.", "Parallel spins gain 86 meV per Mo by a distortion that changes the crystal's symmetry, to which an opposed order led, and the comparison allows for that.", "The electrons with a U may settle in several states, and this is the lowest that a search found in this cell. The orbitals with a U have less symmetry than the starting structure, and the atoms were free to follow. A run that starts from free atoms' orbitals, with high parallel spins, ends instead in a metal. That lies 2 meV per atom above the lowest state that a search of the orbitals finds, with both on a starting guess that a learned potential had relaxed and DFT hadn't."]}}